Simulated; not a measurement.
{"material": "amorphous Hf₀.₆La₀.₄O₁.₈ on Ge", "family": "amorphous insulators on silicon, germanium and other cubic channels", "design": {"channel": "Ge", "host": "Hf", "guest": "La", "share": 0.4, "nitrogen": 0}, "what": "one cell of amorphous Hf₀.₆La₀.₄O₁.₈", "formula": "Hf21La14O63", "method": "Quenched from the melt with the learned potential PET-MAD, which also gave the vibrations, and relaxed with its cell in r²SCAN (our DFT code). The gap with vibrations is from one snapshot, so its difference from the gap at rest is noisy. A gap is at Γ. It passes over one filled level for every 20 anions, and up to as many empty ones that are spread over fewer than ten atoms. The optical permittivity is from r²SCAN in VASP.", "check_against_measurements": {"summary": "This method failed its check, against internal photoemission from one group on 12 channels and photoemission from seven groups on silicon. Between channels, a change in the insulator's conduction edge over the channel's valence edge was 0.68 eV off (root mean square), where 0.5 was allowed and predicting no change gives 0.70. A change of insulator was 0.69 eV off for electrons, against 0.64, and 0.87 for holes, against 0.92. Without silica, both were about twice as far off as predicting no change. Against internal photoemission, the conduction edges of insulators other than silica lay 0.5 eV too low on silicon, on average, and 0.5 eV too high on germanium. Barriers for holes were 0.7 eV too high on average, and Al₂O₃'s and HfO₂'s on silicon 0.9 to 2.3 eV too high. Nine of the alloy channels weren't compared, SiGe among them. The channel's gap, which the barrier for electrons subtracts, is unchecked, as are the density, the permittivity and the bonds.", "properties": {}}, "caveats": ["By our own rule, a cell is partly crystallised if its cations' strongest Bragg peak is over half a perfect crystal's. Glassy ones have 0.15 to 0.4 of it, and some lie between.", "The hybrid's gaps of these glasses can miss those of real films by about 2 eV either way. Silica's is 9.9 eV against a measured 8.9 (Afanas'ev and Stesmans, 2000)."], "quench_ps": 14.1, "partly_crystallised": false, "density_g_cm3": 7.778, "optical_permittivity_zz": 4.117, "gap_ev": {"r2scan": 4.358, "hse06": 5.463, "dielectric_dependent_pbe0": 6.146, "dielectric_dependent_pbe0_with_vibrations": 5.526}, "cations": {"Hf": {"anions_around": 6.0, "median_bond_angstrom": 2.089}, "La": {"anions_around": 7.357, "median_bond_angstrom": 2.526}}, "largest_force_left_ev_angstrom": 0.06, "structure_from_learned_potential": {"lattice_angstrom": [[11.232, 0.0, 0.0], [0.0, 11.232, 0.0], [0.0, 0.0, 11.232]], "sites_fractional": [["O", 0.7714, 0.3528, 0.5854], ["Hf", 0.2019, 0.0901, 0.3821], ["Hf", 0.6016, 0.2155, 0.0806], ["O", 0.8416, 0.0364, 0.8465], ["Hf", 0.6621, 0.6762, 0.3458], ["Hf", 0.8426, 0.603, 0.5772], ["O", 0.6243, 0.0568, 0.9954], ["O", 0.4525, 0.6055, 0.7182], ["La", 0.3503, 0.3474, 0.4291], ["O", 0.2317, 0.9862, 0.985], ["O", 0.0933, 0.0444, 0.7576], ["O", 0.4204, 0.947, 0.1869], ["O", 0.2501, 0.9163, 0.3948], ["O", 0.829, 0.7708, 0.6483], ["La", 0.5699, 0.4237, 0.7809], ["La", 0.9561, 0.9607, 0.6009], ["O", 0.4278, 0.181, 0.0134], ["O", 0.7393, 0.4968, 0.1883], ["O", 0.5039, 0.9456, 0.5777], ["Hf", 0.8214, 0.4053, 0.0601], ["O", 0.7363, 0.8566, 0.0233], ["Hf", 0.6546, 0.8478, 0.6017], ["O", 0.0971, 0.104, 0.5263], ["O", 0.7911, 0.5479, 0.7492], ["O", 0.9131, 0.1748, 0.6673], ["O", 0.5282, 0.5567, 0.3566], ["O", 0.5621, 0.7391, 0.2018], ["O", 0.9911, 0.658, 0.4848], ["O", 0.2793, 0.7443, 0.8321], ["Hf", 0.9441, 0.4755, 0.8112], ["O", 0.079, 0.5873, 0.8122], ["Hf", 0.8064, 0.9122, 0.2955], ["O", 0.6717, 0.0008, 0.2153], ["Hf", 0.1785, 0.3912, 0.1747], ["O", 0.4737, 0.8769, 0.9482], ["O", 0.6693, 0.8536, 0.4087], ["O", 0.1896, 0.4401, 0.9997], ["La", 0.7726, 0.7236, 0.8722], ["Hf", 0.313, 0.0871, 0.1211], ["O", 0.976, 0.3845, 0.1543], ["O", 0.6399, 0.669, 0.539], ["La", 0.1554, 0.6226, 0.6183], ["Hf", 0.0787, 0.9332, 0.0778], ["O", 0.1647, 0.8397, 0.638], ["La", 0.9623, 0.1813, 0.223], ["La", 0.9964, 0.3032, 0.5203], ["O", 0.5989, 0.8082, 0.7675], ["Hf", 0.8051, 0.0268, 0.0141], ["O", 0.9792, 0.4835, 0.6306], ["O", 0.911, 0.0014, 0.3983], ["La", 0.5027, 0.0496, 0.8136], ["La", 0.3173, 0.754, 0.269], ["O", 0.7882, 0.2043, 0.092], ["O", 0.8986, 0.3227, 0.8926], ["O", 0.3292, 0.0985, 0.5199], ["O", 0.1365, 0.2651, 0.8136], ["La", 0.9511, 0.5836, 0.2808], ["Hf", 0.9804, 0.165, 0.8426], ["O", 0.5702, 0.2451, 0.2471], ["La", 0.6789, 0.3663, 0.3947], ["O", 0.5978, 0.6164, 0.9297], ["O", 0.3774, 0.6627, 0.0395], ["La", 0.527, 0.0564, 0.3737], ["O", 0.364, 0.2184, 0.7771], ["Hf", 0.7306, 0.1864, 0.6333], ["O", 0.82, 0.7385, 0.2666], ["Hf", 0.2267, 0.1647, 0.6745], ["Hf", 0.5691, 0.8865, 0.0968], ["O", 0.9919, 0.0966, 0.0085], ["Hf", 0.4578, 0.7133, 0.87], ["Hf", 0.1894, 0.8977, 0.8196], ["Hf", 0.3261, 0.9063, 0.5597], ["O", 0.6246, 0.2149, 0.7675], ["O", 0.6434, 0.3684, 0.0025], ["O", 0.3452, 0.4167, 0.2244], ["O", 0.052, 0.8374, 0.9254], ["Hf", 0.2897, 0.3041, 0.9248], ["O", 0.2079, 0.3105, 0.5765], ["O", 0.6252, 0.1827, 0.4885], ["La", 0.5077, 0.5178, 0.1085], ["O", 0.3193, 0.9895, 0.7295], ["O", 0.3856, 0.753, 0.4885], ["O", 0.2138, 0.233, 0.0773], ["O", 0.7464, 0.0003, 0.6133], ["Hf", 0.465, 0.5904, 0.5399], ["O", 0.2971, 0.5347, 0.4936], ["O", 0.8828, 0.5502, 0.9707], ["O", 0.9116, 0.9541, 0.153], ["O", 0.3482, 0.15, 0.2916], ["O", 0.1372, 0.2729, 0.3271], ["O", 0.1486, 0.0443, 0.2107], ["O", 0.1446, 0.5637, 0.2158], ["La", 0.1691, 0.6425, 0.9942], ["O", 0.4192, 0.4233, 0.9212], ["O", 0.1514, 0.795, 0.1584], ["O", 0.869, 0.2858, 0.3637], ["O", 0.7873, 0.5527, 0.4148], ["O", 0.5101, 0.4178, 0.5614]]}, "structure_after_r2scan": {"lattice_angstrom": [[11.28, 0.16, -0.019], [0.16, 11.668, -0.035], [-0.019, -0.035, 10.872]], "sites_fractional": [["O", 0.7421, 0.3524, 0.6124], ["Hf", 0.2196, 0.111, 0.3915], ["Hf", 0.5996, 0.2226, 0.0721], ["O", 0.8503, 0.0459, 0.8437], ["Hf", 0.654, 0.6844, 0.3515], ["Hf", 0.8594, 0.5961, 0.5903], ["O", 0.6299, 0.0584, 0.9932], ["O", 0.4581, 0.5997, 0.7216], ["La", 0.3577, 0.3601, 0.3967], ["O", 0.2363, 0.9896, 0.993], ["O", 0.0977, 0.0478, 0.7687], ["O", 0.4313, 0.9688, 0.1801], ["O", 0.2846, 0.9342, 0.3841], ["O", 0.8302, 0.7613, 0.6481], ["La", 0.5967, 0.4248, 0.7635], ["La", 0.9506, 0.9649, 0.6147], ["O", 0.4327, 0.1798, 0.0075], ["O", 0.7408, 0.4841, 0.1936], ["O", 0.4951, 0.9132, 0.5827], ["Hf", 0.8182, 0.3931, 0.0547], ["O", 0.7482, 0.8647, 0.0238], ["Hf", 0.6583, 0.8378, 0.6134], ["O", 0.0969, 0.0887, 0.5228], ["O", 0.8077, 0.5413, 0.7607], ["O", 0.9087, 0.1719, 0.662], ["O", 0.506, 0.5838, 0.339], ["O", 0.5652, 0.7675, 0.2065], ["O", 0.9967, 0.6373, 0.4816], ["O", 0.2853, 0.7492, 0.8283], ["Hf", 0.9859, 0.4718, 0.8354], ["O", 0.0601, 0.6239, 0.8138], ["Hf", 0.8056, 0.9043, 0.2967], ["O", 0.6771, 0.0052, 0.2244], ["Hf", 0.1522, 0.384, 0.1545], ["O", 0.4785, 0.8746, 0.9452], ["O", 0.6737, 0.8542, 0.4163], ["O", 0.1448, 0.4372, 0.954], ["La", 0.7793, 0.7024, 0.8904], ["Hf", 0.3172, 0.0989, 0.1176], ["O", 0.9662, 0.3616, 0.1541], ["O", 0.607, 0.6828, 0.5344], ["La", 0.1585, 0.6402, 0.6168], ["Hf", 0.0894, 0.9382, 0.0938], ["O", 0.1526, 0.8506, 0.6413], ["La", 0.9548, 0.1739, 0.243], ["La", 0.0169, 0.3032, 0.538], ["O", 0.6104, 0.7869, 0.7795], ["Hf", 0.8122, 0.0291, 0.0158], ["O", 0.9964, 0.4745, 0.6456], ["O", 0.8953, 0.9917, 0.4127], ["La", 0.506, 0.0483, 0.8072], ["La", 0.3471, 0.7725, 0.2597], ["O", 0.783, 0.2011, 0.0989], ["O", 0.9018, 0.323, 0.8917], ["O", 0.3443, 0.0796, 0.5318], ["O", 0.1249, 0.2709, 0.7745], ["La", 0.9314, 0.5679, 0.2753], ["Hf", 0.9816, 0.1683, 0.8453], ["O", 0.557, 0.301, 0.2247], ["La", 0.6823, 0.3706, 0.397], ["O", 0.6006, 0.609, 0.9403], ["O", 0.3789, 0.6635, 0.0447], ["La", 0.5261, 0.04, 0.3924], ["O", 0.3573, 0.211, 0.774], ["Hf", 0.7272, 0.1825, 0.6317], ["O", 0.8143, 0.7326, 0.2682], ["Hf", 0.2303, 0.1451, 0.6723], ["Hf", 0.5783, 0.9026, 0.0913], ["O", 0.9928, 0.1013, 0.0167], ["Hf", 0.4648, 0.7099, 0.8736], ["Hf", 0.1921, 0.8987, 0.8283], ["Hf", 0.3181, 0.898, 0.561], ["O", 0.6146, 0.2116, 0.7644], ["O", 0.6456, 0.3631, 0.9856], ["O", 0.3189, 0.4263, 0.1989], ["O", 0.0594, 0.8458, 0.9383], ["Hf", 0.2847, 0.314, 0.9042], ["O", 0.2284, 0.2619, 0.5284], ["O", 0.6329, 0.1807, 0.4736], ["La", 0.5029, 0.5038, 0.1068], ["O", 0.318, 0.9868, 0.7356], ["O", 0.3416, 0.7364, 0.4968], ["O", 0.215, 0.2411, 0.0551], ["O", 0.7197, 0.9993, 0.6336], ["Hf", 0.4511, 0.5905, 0.5379], ["O", 0.2878, 0.518, 0.5116], ["O", 0.8928, 0.5377, 0.9893], ["O", 0.9197, 0.9571, 0.1617], ["O", 0.3628, 0.162, 0.2922], ["O", 0.1352, 0.2777, 0.3103], ["O", 0.1559, 0.058, 0.2188], ["O", 0.1099, 0.5515, 0.1829], ["La", 0.1717, 0.6493, 0.9996], ["O", 0.4095, 0.4222, 0.9175], ["O", 0.1661, 0.7996, 0.165], ["O", 0.8767, 0.2943, 0.3883], ["O", 0.7732, 0.5582, 0.4352], ["O", 0.5159, 0.4281, 0.5379]]}, "run_times": ["r²SCAN and HSE06 on the channel's crystal in our DFT code (8 atoms): 44 s on 16 vCPUs (Intel Xeon).", "melt, quench and vibrations of the glass with PET-MAD, 6 runs (98 atoms): 1,473 to 1,861 s each on 4 vCPUs (AMD EPYC).", "r²SCAN relaxation of the glass in our DFT code, 6 runs (98 atoms): 194 to 507 s each on 16 vCPUs (AMD EPYC, Intel Xeon).", "levels of the glass in our DFT code, once with HSE06 and twice with dielectric-dependent PBE0, 6 runs (98 atoms): 481 to 1,260 s each on 16 vCPUs (AMD EPYC, Intel Xeon).", "melt and quench of the insulator on the channel with PET-MAD, 10 runs (216 atoms): 519 to 1,538 s each on 16 vCPUs (AMD EPYC, Intel Xeon).", "r²SCAN relaxation of the stack in our DFT code, 10 runs (216 atoms): 278 to 706 s each on 16 vCPUs (AMD EPYC, Intel Xeon)."]}